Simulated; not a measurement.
{"formula": "BaPtIn5", "space_group": "P4/mmm", "property": "relaxed structure and formation energy", "method": {"name": "r²SCAN", "program": "dft", "known_error": "On alloys and other crystals with few anions or none in our tests, it missed measured formation enthalpies by 0.05 eV per atom and volumes by 1.5% on average. Its competing phases and elements may have used any of our builds. Put on one zero, their energies agreed within 0.13 meV per atom in nine of ten, but about one magnetic run in fifty ended in another state."}, "notes": ["A learned potential took the relaxation's first steps, and DFT finished it. No distortion of lower symmetry was looked for, except any that an order of spins or orbitals brings, so the crystal may be unstable against one.", "The values with spin–orbit coupling rest on a further run, with no atom moved. All the others leave it out.", "The hull is built from a list of measured and predicted phases of these elements, in the same method. Most of those were relaxed by a learned potential and then loosely by DFT, which in a few left the potential's cell as it was.", "In our tests the cohesive energies of 22 transition metals missed by 0.4 eV per atom on average, and a compound carries its elements' errors in proportion.", "The states at the Fermi level are averaged over about 0.1 eV.", "A label such as In1 counts that element's sites, in the structure's order.", "The formation energy is relative to bcc Ba, fcc Pt and tetragonal In.", "Our list of phases has no other structure of this formula, so none was compared."], "structure": {"cell": {"a": 4.852, "c": 7.828}, "sites": [["Ba", "1a", 0, 0, 0], ["Pt", "1b", 0, 0, 0.5], ["In", "1c", 0.5, 0.5, 0], ["In", "4i", 0, 0.5, 0.3102]], "relaxed_in": "r²SCAN", "before_relaxation": {"source": "a calculated one from the Alexandria database", "space_group": "P4/mmm", "cell": {"a": 4.881, "c": 7.931}, "sites": [["Ba", "1a", 0, 0, 0], ["Pt", "1b", 0, 0, 0.5], ["In", "1c", 0.5, 0.5, 0], ["In", "4i", 0, 0.5, 0.3094]]}}, "values": {"formation_energy_eV_per_atom": -0.478, "energy_above_hull_meV_per_atom": 106, "cohesive_energy_eV_per_atom": 3.29, "band_gap_eV": 0.0, "states_at_fermi_level_per_eV_per_atom": 0.35, "unenhanced_sommerfeld_coefficient_mJ_per_K2_per_mol_of_atoms": 0.82, "density_g_per_cm3": 8.17, "volume_Å3_per_atom": 26.33, "magnetic_order": "none", "formation_energy_with_spin_orbit_eV_per_atom": -0.472, "band_gap_with_spin_orbit_eV": 0.0, "states_at_fermi_level_with_spin_orbit_per_eV_per_atom": 0.34, "dimensions_of_bonding": 3, "is_polar": false, "nearest_neighbours_Å": {"Pt–In": 2.84, "Ba–In": 3.43}, "neighbours": {"Ba": "12 In at 3.43 Å", "Pt": "8 In at 2.84 Å [cube]", "In1": "4 Ba at 3.43 Å and 8 In at 3.43 Å [cuboctahedron]", "In2": "2 Pt at 2.84 Å, 7 In (1 at 2.97 and 6 at 3.43 Å) and 2 Ba at 3.43 Å"}, "shortest_distances_of_other_pairs_Å": {"Ba–Pt": 3.91}, "lowest_mixture_of_other_formulas": [{"formula": "BaIn4", "space_group": "I4/mmm", "share_of_atoms": 0.476, "formation_energy_eV_per_atom": -0.513, "structure_is_from": "the Materials Project"}, {"formula": "PtIn2", "space_group": "Fm-3m", "share_of_atoms": 0.286, "formation_energy_eV_per_atom": -0.608, "structure_is_from": "the Materials Project"}, {"formula": "BaPtIn3", "space_group": "P4/nmm", "share_of_atoms": 0.238, "formation_energy_eV_per_atom": -0.699, "structure_is_by_analogy": true}], "energy_above_that_mixture_meV_per_atom": 106}, "notes_on_the_results": {"notes": ["No moments survive from a start with parallel spins."]}, "run_times": {"relaxation_and_ground_state": ["The learned potential PET-MAD, first guess at the structure, which DFT may not use (7 atoms): 11 s on 4 vCPUs (AMD EPYC).", "r²SCAN single point, 4 runs (7 atoms): from 8 s (75 k-points, spin-polarised) to 15 s (500 k-points) on 4 vCPUs, summing to 40 s.", "r²SCAN relaxation (7 atoms, 192 k-points, 5 steps): 13 s on 4 vCPUs (AMD EPYC).", "r²SCAN relaxation (7 atoms, 500 k-points, 4 steps): 8 s on 16 vCPUs (AMD EPYC).", "r²SCAN single point with band energies (7 atoms, 256 k-points, bands at 144 k-points): 16 s on 4 vCPUs (AMD EPYC).", "r²SCAN single point with density of states (7 atoms, 108 k-points, 864-point k-mesh for the density of states): 13 s on 4 vCPUs (AMD EPYC).", "r²SCAN+SOC single point with density of states (7 atoms, 108 k-points, 864-point k-mesh for the density of states): 18 s on 16 vCPUs (Intel Xeon).", "Together these used 13 vCPU-minutes."]}}